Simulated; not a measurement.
{"formula": "RbLa2CuS4", "space_group": "Cmcm", "property": "band gap", "method": {"name": "HSE06, without phonons or spin–orbit coupling, but for the values that name the coupling", "program": "dft", "known_error": "In our tests on 80 compounds of Cu or Ag, HSE06 missed the measured gap by 0.35 eV on average, and was usually too narrow."}, "notes": ["Coordinates of k are in the reciprocal axes of the conventional cell."], "values": {"band_gap_eV": 2.03, "gap_type": "indirect, but nearly direct", "valence_top_at": "zone-boundary point k = (0, 1, 0.5)", "conduction_bottom_at": "zone-boundary point k = (0, 1, 0)", "least_direct_gap_eV": 2.05, "least_direct_gap_at": "zone-boundary point k = (0, 1, 0)", "band_gap_with_spin_orbit_eV": 2.0}, "structure": {"cell": {"a": 4.146, "b": 14.274, "c": 14.105}, "sites": [["Rb", "4c", 0, 0.1042, 0.25], ["La", "8f", 0, 0.3654, 0.0604], ["Cu", "4c", 0, 0.8337, 0.25], ["S", "4a", 0, 0, 0], ["S", "4c", 0, 0.4225, 0.25], ["S", "8f", 0, 0.2607, 0.6154]], "relaxed_in": "r²SCAN+rVV10", "starting_structure": "a calculated one, made by putting other elements into a structure from the Materials Project or the Crystallography Open Database and relaxing it with the learned potential PET-OMat"}, "ground_state": {"method": "r²SCAN+rVV10", "program": "dft", "energy_above_hull_meV_per_atom": 0, "band_gap_eV": 1.28, "magnetic_order": "none"}, "notes_on_the_results": {"notes": ["At their nearest, the two edges' k-points lie 0.22 Å⁻¹ apart.", "The gap with spin–orbit coupling is HSE06's, less the 0.03 eV that the coupling takes from the gap in r²SCAN on this structure."]}, "run_times": {"this_property": ["HSE06 single point with band energies (16 atoms, 40 k-points, bands at 2 k-points): 35 s on 32 vCPUs (Intel Xeon).", "r²SCAN single point, 2 runs (16 atoms): 9 s (24 k-points) and 34 s (96 k-points) on 4 vCPUs (Intel Xeon).", "r²SCAN single point with band energies (16 atoms, 24 k-points, bands at 60 k-points): 14 s on 16 vCPUs (Intel Xeon).", "r²SCAN single point with band energies (16 atoms, 24 k-points, bands at 10 k-points): 21 s on 4 vCPUs (Intel Xeon).", "r²SCAN+SOC single point with band energies (16 atoms, 24 k-points, with a search for the band edges over many further k-points): 15 s on 16 vCPUs (Intel Xeon).", "Together these used 31 vCPU-minutes.", "Of these, the runs added for a study of the band edges with spin–orbit coupling (methods run: r²SCAN, r²SCAN+SOC) used 12 vCPU-minutes.", "A calculation may also rest on runs that weren't added for it."]}}